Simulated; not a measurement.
{"formula": "C14H8N4S6", "space_group": "P-1", "property": "band gap", "method": {"name": "HSE06, without phonons or spin–orbit coupling, but for the values that name the coupling", "program": "dft", "known_error": ""}, "notes": ["Coordinates of k are in the reciprocal axes of the conventional cell."], "values": {"band_gap_eV": 1.26, "gap_type": "indirect, but nearly direct", "valence_top_at": "zone-boundary point k = (0, 0, 0.5)", "conduction_bottom_at": "zone-boundary point k = (0, 0.5, 0)", "least_direct_gap_eV": 1.28, "least_direct_gap_at": "zone-boundary point k = (0, 0, 0.5)", "band_gap_with_spin_orbit_eV": 1.26}, "structure": {"cell": {"a": 7.166, "b": 8.2, "c": 15.253, "alpha": 82.57, "beta": 77.01, "gamma": 73.09}, "sites": [["C", "2i", 0.0134, 0.2493, 0.0071], ["C", "2i", 0.0167, 0.9378, 0.2124], ["C", "2i", 0.0453, 0.8544, 0.1334], ["C", "2i", 0.0955, 0.2708, 0.0749], ["C", "2i", 0.1577, 0.3708, 0.2179], ["C", "2i", 0.1383, 0.4286, 0.6597], ["C", "2i", 0.1775, 0.6402, 0.5307], ["C", "2i", 0.2224, 0.7446, 0.0976], ["C", "2i", 0.2472, 0.561, 0.6124], ["C", "2i", 0.3179, 0.0568, 0.3905], ["C", "2i", 0.3293, 0.2533, 0.1856], ["C", "2i", 0.3698, 0.1586, 0.4473], ["C", "2i", 0.3888, 0.701, 0.1388], ["C", "2i", 0.4854, 0.0048, 0.309], ["H", "2i", 0.1555, 0.331, 0.6141], ["H", "2i", 0.1794, 0.1285, 0.3693], ["H", "2i", 0.2017, 0.3669, 0.7184], ["H", "2i", 0.2296, 0.6617, 0.6566], ["H", "2i", 0.2904, 0.9419, 0.43], ["H", "2i", 0.4066, 0.4981, 0.5946], ["H", "2i", 0.3748, 0.0602, 0.6691], ["H", "2i", 0.4498, 0.9192, 0.2702], ["N", "2i", 0.0099, 0.9914, 0.723], ["N", "2i", 0.1167, 0.7036, 0.467], ["N", "2i", 0.4203, 0.2372, 0.4905], ["N", "2i", 0.4767, 0.3363, 0.8254], ["S", "2i", 0.0358, 0.5889, 0.8411], ["S", "2i", 0.1296, 0.491, 0.3084], ["S", "2i", 0.1518, 0.1121, 0.9214], ["S", "2i", 0.2365, 0.6503, 0], ["S", "2i", 0.3406, 0.1652, 0.0845], ["S", "2i", 0.4604, 0.8142, 0.7658]], "relaxed_in": "r²SCAN+rVV10", "starting_structure": "a measured one from the Crystallography Open Database"}, "ground_state": {"method": "r²SCAN+rVV10", "program": "dft", "energy_above_hull_meV_per_atom": 364, "band_gap_eV": 0.59, "magnetic_order": "none"}, "notes_on_the_results": {"notes": ["Spin–orbit coupling doesn't change the gap in r²SCAN on this structure, and so is taken not to change HSE06's.", "The remaining notes are on the crystal's structure and ground state.", "Its volume ends 6% smaller than in the measured structure from which it began. The calculation leaves out thermal and zero-point expansion."]}, "run_times": {"this_property": ["HSE06 single point with band energies (64 atoms, 12 k-points, bands at 6 k-points): 39 s on 32 vCPUs (AMD EPYC).", "r²SCAN single point, 2 runs (64 atoms): 4 s (12 k-points) and 32 s (60 k-points) on 16 vCPUs (AMD EPYC).", "r²SCAN single point with band energies, 2 runs (64 atoms, 30 k-points): 20 s (bands at 46 k-points) and 33 s (bands at 107 k-points) on 16 vCPUs (AMD EPYC).", "r²SCAN+SOC single point with band energies (64 atoms, 24 k-points, with a search for the band edges over many further k-points): 39 s on 16 vCPUs (AMD EPYC).", "Together these used 55 vCPU-minutes.", "Of these, the runs added for a study of the band edges with spin–orbit coupling (methods run: r²SCAN, r²SCAN+SOC) used 34 vCPU-minutes.", "A calculation may also rest on runs that weren't added for it."]}}